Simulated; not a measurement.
{"formula": "Rb2SnBr6", "space_group": "Fm-3m", "property": "relaxed structure and ground state", "method": {"name": "BEEF-vdW", "program": "VASP 6.6.1", "in_general": "The crystal is relaxed with density functional theory in VASP, a plane-wave PAW code, using BEEF-vdW, a nonlocal van der Waals functional that was trained on molecules, solids and surfaces, with spin. DFT starts from a learned potential's guess (PET-MAD or PET-OMat) where that lies near the starting structure, and from the starting structure too where the guess goes far. A few collinear magnetic orders are tried wherever a moment survives, and the relaxation keeps the starting symmetry unless such an order lowers it. All this is at 0 K, for perfectly ordered crystals, without zero-point energy, spin–orbit coupling or a Hubbard U. VASP gives the energies, forces and stresses, and our own optimiser moves the atoms and the cell, with the stress corrected for the finite cutoff."}, "values": {"volume_Å3_per_atom": 37.88, "density_g_per_cm3": 3.75, "formation_energy_eV_per_atom": -1.265, "band_gap_eV": 1.31, "least_direct_gap_eV": 1.31, "magnetic_order": "none"}, "structure": {"cell": {"a": 11.089}, "sites": [["Rb", "8c", 0.25, 0.25, 0.25], ["Sn", "4a", 0, 0, 0], ["Br", "24e", 0.2405, 0, 0]], "relaxed_in": "BEEF-vdW", "starting_structure": "a calculated one from the Materials Project", "before_relaxation": {"space_group": "Fm-3m", "cell": {"a": 10.782}, "sites": [["Rb", "8c", 0.25, 0.25, 0.25], ["Sn", "4a", 0, 0, 0], ["Br", "24e", 0.2432, 0, 0]]}}, "notes_on_the_results": {"notes": ["Relaxed Rb₂SnBr₆: space group Fm-3m, 9 atoms in the primitive cell, 37.88 Å³ per atom, 3.75 g/cm³", "Neighbours: Rb has 12 Br at 3.92 Å [RbBr₁₂ cuboctahedron]. Sn has 6 Br at 2.67 Å [SnBr₆ octahedron]. Br has 1 Sn at 2.67 Å and 4 Rb at 3.92 Å.", "Formation energy: −1.265 eV per atom, from bcc Rb (space group Im-3m), grey Sn (space group Fd-3m) and solid Br₂ (space group Cmce).", "Magnetism: no moments survive from a start with parallel spins.", "Band gap (BEEF-vdW): 1.31 eV, direct, at Γ."]}, "run_times": {"this_calculation": ["VASP, BEEF-vdW single point (9 atoms, 16 k-points, spin-polarised, light settings): 32 s on 16 vCPUs (AMD EPYC).", "The learned potential PET-OMat, finite-difference Hessian to precondition DFT's relaxation, 2 runs (9 atoms): 8 to 10 s each on 4 vCPUs (AMD EPYC).", "VASP, BEEF-vdW relaxation, 2 runs (9 atoms): 2.6 min (16 k-points, 4 steps) and 2.7 min (4×4×4 k-mesh, 3 steps) on 16 vCPUs (Intel Xeon).", "VASP, BEEF-vdW single point with band energies (9 atoms, 3×3×3 k-mesh, bands at 22 k-points): 76 s on 16 vCPUs (Intel Xeon).", "Together these used 1.9 vCPU-hours."]}}